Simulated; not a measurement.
{"formula": "Ru2GeP", "space_group": "P2_1/c", "property": "plasma frequency and Fermi velocity", "method": {"name": "r²SCAN", "program": "The DFT code and BoltzTraP2 26.3.1", "known_error": "In our tests on 28 metals, its plasma frequencies missed the measured ones by 13% in the median and were mostly too high, most of all in the magnets Fe and FeSn, at 1.7 and 2.6 times the measured."}, "notes": ["BoltzTraP2 interpolated the bands from 709 irreducible k-points. The sums over the Fermi surface are at 300 K, without spin–orbit coupling. The plasma frequency is Drude's, unscreened. All electrons are taken to have one mean free path λ, which isn't calculated. Correlations that make electrons heavier are left out."], "values": {"plasma_frequency_eV": 1.57, "rms_fermi_velocity_1e5_m_per_s": 2.24, "resistivity_times_mean_free_path_1e-16_ohm_m2": 48.1, "lowest_plasma_frequency_eV": 1.44, "highest_plasma_frequency_eV": 1.75, "resistivity_times_mean_free_path_along_best_axis_1e-16_ohm_m2": 40.3, "resistivity_times_mean_free_path_along_worst_axis_1e-16_ohm_m2": 57.8}, "structure": {"cell": {"a": 6.249, "b": 6.284, "c": 5.704, "beta": 90.06}, "sites": [["Ru", "4e", 0.1005, 0.2061, 0.491], ["Ru", "4e", 0.3521, 0.6985, 0.011], ["Ge", "4e", 0.3769, 0.0662, 0.1877], ["P", "4e", 0.1275, 0.5542, 0.3055]], "relaxed_in": "r²SCAN", "starting_structure": "a calculated one from the Alexandria database"}, "ground_state": {"method": "r²SCAN", "program": "dft", "energy_above_hull_meV_per_atom": 0, "magnetic_order": "none"}, "notes_on_the_results": {"notes": ["The plasma frequency is 1.75 eV along b, 1.51 at 2° from a and 1.44 at 2° from the normal to the ab plane, with a root mean square of 1.57. On their own k-mesh, these sums have 0.26 states per eV and atom at the Fermi level.", "The resistivity times λ is 40.3 × 10⁻¹⁶ Ω m² along b, 49.3 along a and 57.8 along c, with a harmonic mean of 48.1."]}, "run_times": {"this_property": ["r²SCAN single point with band energies, 5 runs (16 atoms, 200 k-points): from 17 s (bands at 102 k-points) to 39 s (bands at 709 k-points) on 16 vCPUs (AMD EPYC), summing to 2.1 min.", "BoltzTraP2, band interpolation and Boltzmann transport, 3 runs (16 atoms, 8 bands): from 3 s (102 irreducible k-points) to 5 s (709 irreducible k-points) on 4 vCPUs (AMD EPYC), summing to 12 s.", "Together these used 34 vCPU-minutes."]}}